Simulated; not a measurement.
{"formula": "Ta4FeCo", "space_group": "I422", "property": "relaxed structure and formation energy", "method": {"name": "r²SCAN", "program": "our DFT code", "known_error": "On magnetic metals in our tests, it missed measured formation enthalpies by 0.08 eV per atom and volumes by 2% on average. Its competing phases and elements may have used any of our builds. Put on one zero, their energies agreed within 0.13 meV per atom in nine of ten, but about one magnetic run in fifty ended in another state."}, "notes": ["A learned potential took the relaxation's first steps, and DFT finished it. No distortion of lower symmetry was looked for, except any that an order of spins or orbitals brings, so the crystal may be unstable against one.", "The values with spin–orbit coupling rest on a further run, with no atom moved and the spins started along c. All the others leave it out. In our tests on six compounds, our DFT code and VASP differed by 0.01 eV per atom on average in the coupling's effect on the formation energy.", "The hull is built from a list of measured and predicted phases of these elements, in the same method. Most of those were relaxed by a learned potential and then loosely by DFT, which in a few left the potential's cell as it was.", "In our tests the cohesive energies of 22 transition metals missed by 0.4 eV per atom on average, and a compound carries its elements' errors in proportion.", "The states at the Fermi level are averaged over about 0.1 eV.", "The formation energy is relative to bcc Ta, ferromagnetic bcc Fe and ferromagnetic fcc Co (lower in r²SCAN than its usual form).", "Our list of phases has no other structure of this formula, so none was compared.", "r²SCAN puts the magnetic metals Cr, Fe and Co too low in energy beside many of their compounds, so one that has been made can seem unstable, most of all where that element is among its competing phases. In our tests, the formation energies of CoSb, Co₂P, Zr₂Co, HfCo₂, FeGe, FeSi and Cr₃Si lay about 0.1 to 0.2 eV per atom above measured ones, but those of Pt's alloys with Cr or Fe (CrPt₃, FePt, FePt₃ and Fe₃Pt) lay about as far below.", "r²SCAN can give a metal moments that are too large, or that the real one lacks, and can choose the wrong order."], "structure": {"cell": {"a": 6.174, "c": 4.902}, "sites": [["Ta", "8j", 0.1607, 0.6607, 0.25], ["Fe", "2a", 0, 0, 0], ["Co", "2b", 0, 0, 0.5]], "relaxed_in": "r²SCAN", "before_relaxation": {"source": "a calculated one from the Alexandria database", "space_group": "I422", "cell": {"a": 6.094, "c": 5.061}, "sites": [["Ta", "8j", 0.1626, 0.6626, 0.25], ["Fe", "2a", 0, 0, 0], ["Co", "2b", 0, 0, 0.5]]}}, "values": {"formation_energy_eV_per_atom": -0.078, "energy_above_hull_meV_per_atom": 46, "cohesive_energy_eV_per_atom": 6.95, "band_gap_eV": 0.0, "states_at_fermi_level_per_eV_per_atom": 0.68, "unenhanced_sommerfeld_coefficient_mJ_per_K2_per_mol_of_atoms": 1.59, "density_g_per_cm3": 14.9, "volume_Å3_per_atom": 15.57, "magnetic_order": "antiferromagnetic", "kind_of_order_is_decided_in_this_method": true, "net_moment_μB_per_formula_unit": 0.0, "formation_energy_with_spin_orbit_eV_per_atom": -0.091, "band_gap_with_spin_orbit_eV": 0.0, "states_at_fermi_level_with_spin_orbit_per_eV_per_atom": 0.69, "dimensions_of_bonding": 3, "is_polar": false, "nearest_neighbours_Å": {"Fe–Co": 2.45, "Ta–Fe": 2.62}, "neighbours": {"Ta": "2 Fe at 2.62 Å, 2 Co at 2.62 Å and 11 Ta at 2.81 to 3.28 Å", "Fe": "2 Co at 2.45 Å and 8 Ta at 2.62 Å", "Co": "2 Fe at 2.45 Å and 8 Ta at 2.62 Å"}, "lowest_mixture_of_other_formulas": [{"formula": "Ta2Co", "space_group": "I4/mcm", "share_of_atoms": 0.5, "formation_energy_eV_per_atom": -0.18, "structure_is_from": "the Materials Project"}, {"formula": "Ta7Fe6", "space_group": "R-3m", "share_of_atoms": 0.361, "formation_energy_eV_per_atom": -0.089, "structure_is_from": "the Materials Project"}, {"formula": "Ta", "space_group": "P-42_1m", "share_of_atoms": 0.139, "formation_energy_eV_per_atom": -0.01, "lies_below_the_elements_reference": true, "structure_is_from": "the Materials Project"}], "energy_above_that_mixture_meV_per_atom": 46}, "notes_on_the_results": {"notes": ["The relaxed crystal is itself among the listed phases, one built by analogy with a form of Ta₄CoNi."]}, "run_times": {"relaxation_and_ground_state": ["The learned potential PET-OMat, first guess at the structure, which DFT may not use (6 atoms): 12 s on 4 vCPUs (AMD EPYC).", "Our DFT code, r²SCAN single point, 24 runs: from 8 s (6 atoms, 7×7×7 k-mesh, light settings) to 53 s (12 atoms, 144 k-points, spin-polarised, light settings) on 4 vCPUs (AMD EPYC), summing to 11 min.", "Our DFT code, r²SCAN single point, 9 runs (spin-polarised): from 14 s (12 atoms, 448 k-points) to 90 s (12 atoms, 500 k-points) on 16 vCPUs (AMD EPYC), summing to 5.8 min.", "Our DFT code, r²SCAN relaxation (6 atoms, 360 k-points, spin-polarised, 5 steps): 29 s on 4 vCPUs (AMD EPYC).", "Our DFT code, r²SCAN relaxation, 10 runs (spin-polarised): from 14 s (6 atoms, 7×7×7 k-mesh, 8 steps) to 91 s (24 atoms, 256 k-points, 4 steps) on 16 vCPUs (AMD EPYC), summing to 5.4 min.", "Our DFT code, r²SCAN single point with band energies (12 atoms, 448 k-points, bands at 138 k-points, spin-polarised): 51 s on 16 vCPUs (AMD EPYC).", "Our DFT code, r²SCAN single point with density of states (12 atoms, 108 k-points, 864-point k-mesh for the density of states, spin-polarised): 22 s on 16 vCPUs (AMD EPYC).", "Our DFT code, r²SCAN+SOC single point with density of states (12 atoms, 108 k-points, 864-point k-mesh for the density of states): 29 s on 16 vCPUs (AMD EPYC).", "Together these used 4.2 vCPU-hours."]}}